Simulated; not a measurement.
{"formula": "Ho6Co2Al", "space_group": "Immm", "property": "surface energy and work function", "of": {"face": "(0 1 1)", "terminations": ["Al, with Ho at 0.43 Å beneath it as cut", "Ho, with Ho2Co at 0.74 Å beneath it as cut"]}, "method": {"name": "r²SCAN on a slab", "program": "our DFT code", "known_error": "In our r²SCAN tests on four faces of Fe and Ni, work functions were 0.25 to 1.0 eV too low, and Fe's mean surface energy matched measurement; other magnets' are untested."}, "notes": ["The slab was started in the crystal's magnetic order, and no other was tried at the face.", "The surface stress is rough: in our test on one face of a metal, it went from 0.8 to 1.9 N/m with the mesh and the thickness.", "The moments are sizes, for each element's outermost atoms, however deep those lie. Each is within a sphere whose radius is about 0.4 of its atom's shortest bond, so a change in that bond at the face changes the value by that alone.", "The cut breaks 22.4 Ho–Ho (3.40 to 3.59 Å), 9.6 Ho–Al (3.19 to 3.63 Å), 9.6 Ho–Co (2.91 to 3.22 Å) and 1.6 Co–Co (3.22 Å) bonds per nm², for the two new faces together.", "The slab's two sides differ, so its energy and stress are their means, and any pair of numbers is in the order of the terminations.", "The slab is bare and stoichiometric. A learned potential (PET-OMat) chose its cut and starting positions, from which r²SCAN relaxed it, with its middle held. A reconstruction may have been missed, and no other thickness was tried.", "The remaining notes are on the crystal's structure and ground state.", "Ho is calculated as trivalent, with its 4f electrons held in the core, so their moment and levels are left out. Its PAW file is pslibrary's, regenerated with an added f projector that was set by agreement with VASP.", "r²SCAN puts the magnetic metals Cr, Fe and Co too low in energy beside many of their compounds, so one that has been made can seem unstable, most of all where that element is among its competing phases."], "caution": "The crystal's structure or ground state is in some doubt; see the notes after the results.", "structure": {"cell": {"a": 9.165, "b": 9.508, "c": 9.811}, "sites": [["Ho", "8l", 0, 0.3017, 0.2381], ["Ho", "8m", 0.1878, 0, 0.1743], ["Ho", "8n", 0.2827, 0.3186, 0], ["Co", "4g", 0, 0.1694, 0], ["Co", "4i", 0, 0, 0.3871], ["Al", "2b", 0, 0.5, 0.5], ["Al", "2d", 0.5, 0, 0.5]], "relaxed_in": "r²SCAN", "starting_structure": "a calculated one from the Open Quantum Materials Database", "slab": {"atoms": 72, "thickness_A": 13.7, "surface_cell": {"a": 9.16, "b": 13.66, "gamma": 90.0}}}, "values": {"mean_surface_energy_J_per_m2": 1.25, "work_function_eV": [3.42, 3.03], "mean_tensile_surface_stress_averaged_over_directions_N_per_m": 1.0, "outer_atoms_move_out_from_slab_middle_A": [{"Al": -0.34}, {"Ho": 0.03}], "moment_within_spheres_of_topmost_atoms_μB": [{"Co": 0.52}, {"Co": 0.23}], "their_moment_within_spheres_in_the_crystal_μB": [{"Co": 0.72}, {"Co": 0.72}]}, "ground_state": {"method": "r²SCAN", "program": "our DFT code", "energy_above_hull_meV_per_atom": 7, "magnetic_order_without_4f_moments": "antiferromagnetic"}, "notes_on_the_results": {"notes": ["Another cut of this face gives 1.24 J/m².", "The remaining notes are on the crystal's structure and ground state.", "DFT often gives a metal weak moments, outside its 4f shells, that the real one lacks, so this one's may not be real."]}, "run_times": {"this_property": ["The learned potential PET-OMat, first guess at the structure, which DFT may not use (36 atoms): 10 s on 4 vCPUs (Intel Xeon).", "The learned potential PET-OMat, screening and relaxations of candidate slabs, 4 runs: from 73 s (at most 96 atoms, 1 face) to 5.2 min (at most 96 atoms, 7 faces) on 16 vCPUs (AMD EPYC), summing to 11 min.", "Our DFT code, r²SCAN relaxation in a fixed cell, 5 runs (72 atoms, spin-polarised, cell with vacuum): from 13 min (12 k-points, 5 steps) to 24 min (16 k-points, 9 steps) on 16 vCPUs (Intel Xeon), summing to 91 min.", "Our DFT code, r²SCAN single point, 8 runs (spin-polarised): from 5.3 min (36 atoms, 300 k-points) to 45 min (72 atoms, 24 k-points, cell with vacuum) on 16 vCPUs (Intel Xeon), summing to 2.9 h.", "Together these used 73 vCPU-hours.", "These runs were for 5 cuts of its faces together."]}}